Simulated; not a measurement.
{"material": "K₀.₅Na₀.₅TaO₃/BaTiO₃ on AgSbO₃(001)", "family": "junctions of perovskite oxides", "design": {"substrate": "AgSbO3", "face": "001", "first": "K0.5Na0.5TaO3", "second": "BaTiO3"}, "junction": "K₀.₅Na₀.₅TaO₃/BaTiO₃ on AgSbO₃(001)", "structure": "perovskite", "substrate": "AgSbO₃", "face": "(001)", "method": {"program": "dft", "version": "0.2.0 for most permittivities and relaxations of superlattices", "settings": "PAW at 520 eV. Each layer is relaxed in r²SCAN as a strained bulk crystal. Its band edges are those of a dielectric-dependent hybrid, which is PBE0 with its share of exact exchange set once to the inverse of the layer's electronic permittivity in r²SCAN. r²SCAN adds the shifts from a finer k-mesh and from spin–orbit coupling. The potentials at the atoms of an r²SCAN superlattice line up the two layers, whose middles are held while the interfaces relax, and the barriers are the mean of its two interfaces'."}, "check_against_measurements": {"summary": "The barrier for holes was compared with five measured junctions (Schafranek et al., 2011; Treske et al., 2015; Baniecki et al., 2017; Kim et al., 2019; Hoffmann et al., 2026), which are too few for a verdict. Two of the five are photoemission values that their authors think 0.3 and 0.4 eV too small, and two more junctions were left out since laboratories disagree. Its mean error was 0.58 eV in a value, more than the measured values' mean size of 0.34 eV, and 0.43 eV in a change between two junctions, which beats predicting no change (0.73 eV) only through one of the five. Two barriers calculated as 1.1 eV were measured as 0.16 and 0.30 eV, and one calculated as −0.54 eV as 0.15 eV. HSE06, which hadn't been chosen beforehand, did better on the same five, with 0.37 eV in a value and 0.16 eV in a change. The barrier for electrons did worse than predicting no change, with a mean error of 1.2 eV on six junctions, whose values were derived from valence offsets and gaps, or from tunnelling fits that their authors call underestimates (Kim et al., 2017 and 2019; Cho et al., 2021). Alloys and the gaps are unchecked.", "properties": {"barrier for holes": {"bar": "missed, with too few cases, an error in a change of 0.43 eV, against a bar of 0.35 and 0.73 for predicting no change, and an error in a value of 0.58 eV, against a bar of 0.17", "least_change_taken_as_resolved": "0.75 eV"}}, "failed": {"barrier for electrons": "an error in a change of 0.83 eV, against a bar of 0.13 and 0.27 for predicting no change"}}, "warnings": "An alloy is one small ordered cell, the interfaces are undoped, and the atoms don't vibrate. Whether a layer could be grown, or would relax its strain, separate or take another structure, is untested. Each bulk layer keeps a centre of inversion, so a ferroelectric is calculated unpolarised. The superlattice's free planes can polarise. In five junctions with a titanate, barring their moves in the plane changed the r²SCAN line-up by up to 0.05 eV. Relaxed in the DFT code's r²SCAN, eleven alloys' lattice constants lay from 0.1% below to 0.8% above the interpolated ones, so an alloy's strains can be out by that much. Two B cations in equal amounts are in rock-salt order, whose gap may be far from a random alloy's. The layers share an AO plane at one interface and a BO₂ plane at the other, and the barriers are the mean of the two. Those planes leave no charge even where the cations' valences differ, so any electron gas is left out.", "definitions": "The barrier for electrons is the second layer's conduction edge less the first's, and that for holes is the first's valence edge less the second's. Of the four methods, the last is the result, and the only one that the check against measurements speaks of. The substrate only sets the lattice in the plane. Strain is positive under tension, against a lattice that in an alloy is interpolated linearly between calculated ones.", "barriers_from_the_first_layer_into_the_second_eV": {"r²SCAN": {"electrons": -0.387, "holes": -0.266}, "HSE06": {"electrons": -0.312, "holes": -0.23}, "dielectric-dependent hybrid": {"electrons": -0.465, "holes": -0.474}, "that hybrid with spin–orbit coupling": {"electrons": -0.33, "holes": -0.48}}, "calculated_alignment": "straddling (type I)", "layers": [{"material": "K₀.₅Na₀.₅TaO₃", "is_an_ordered_model_of_an_alloy": true, "strains_along_the_cell_vectors_in_the_plane_percent": [-0.83, -0.83], "principal_strains_in_the_plane_percent": [-0.83, -0.83], "strain_along_the_growth_percent": 1.36, "mean_bonds_A": {"Ta–O": 1.974}, "mean_B_O_B_angles_degrees": {"in the plane": 168.0, "across the plane": 180.0}, "electronic_permittivity_r2scan": 4.78, "share_of_exact_exchange": 0.209, "orbitals_of_the_edges_r2scan": {"valence": {"O 2p": 0.999}, "conduction": {"O 2p": 0.012, "Ta 5d": 0.988}}, "gap_eV": {"r²SCAN": 2.808, "HSE06": 3.764, "dielectric-dependent hybrid": 4.153, "that hybrid with spin–orbit coupling": 4.013}, "structure_before_relaxing_A": {"symbols": ["O", "O", "O", "O", "O", "O", "O", "O", "O", "O", "O", "O", "Ta", "Ta", "Ta", "Ta", "K", "Na", "K", "Na"], "cell": [[5.521, 0.0, 0.0], [0.0, 5.521, 0.0], [0.0, 0.0, 7.912293]], "positions": [[1.242225, 1.518275, -0.197805], [4.002725, 1.242225, 0.197805], [1.518275, 4.278775, -0.197805], [4.278775, 4.002725, 0.197805], [0.276053, 0.0, 1.978073], [2.484447, 2.7605, 1.978073], [1.518275, 1.242225, 4.153952], [4.278775, 1.518275, 3.758341], [1.242225, 4.002725, 4.153952], [4.002725, 4.278775, 3.758341], [-0.276053, 0.0, 5.934219], [3.036553, 2.7605, 5.934219], [0.0, 0.0, 0.0], [2.7605, 2.7605, 0.0], [0.0, 0.0, 3.956146], [2.7605, 2.7605, 3.956146], [2.7605, 0.0, 1.978073], [0.0, 2.7605, 1.978073], [2.7605, 0.0, 5.934219], [0.0, 2.7605, 5.934219]]}, "structure_after_relaxing_A": {"symbols": ["O", "O", "O", "O", "O", "O", "O", "O", "O", "O", "O", "O", "Ta", "Ta", "Ta", "Ta", "K", "Na", "K", "Na"], "cell": [[5.521, 0.0, 0.0], [0.0, 5.521, 0.0], [0.0, -0.000239, 7.980281]], "positions": [[1.220943, 1.539316, 7.980088], [4.009326, 1.24882, 0.000115], [1.511674, 4.271941, 7.980166], [4.300057, 3.981445, 0.000193], [0.000129, -6e-05, 1.99507], [2.760202, 2.76044, 1.99507], [1.511674, 1.2487, 3.990255], [4.300057, 1.539436, 3.989948], [1.220943, 3.981325, 3.990333], [4.009326, 4.272061, 3.990026], [5.520871, -0.000179, 5.985211], [2.760798, 2.760321, 5.985211], [0.0, -0.0, 0.0], [2.7605, 2.7605, 0.0], [0.0, -0.00012, 3.99014], [2.7605, 2.76038, 3.99014], [2.760488, -6e-05, 1.99507], [9e-05, 2.76044, 1.99507], [2.760512, -0.000179, 5.985211], [-9e-05, 2.760321, 5.985211]]}}, {"material": "BaTiO₃", "is_an_ordered_model_of_an_alloy": false, "strains_along_the_cell_vectors_in_the_plane_percent": [-2.27, -2.27], "principal_strains_in_the_plane_percent": [-2.27, -2.27], "strain_along_the_growth_percent": 1.74, "mean_bonds_A": {"Ti–O": 1.979}, "mean_B_O_B_angles_degrees": {"in the plane": 180.0, "across the plane": 180.0}, "electronic_permittivity_r2scan": 6.0, "share_of_exact_exchange": 0.167, "orbitals_of_the_edges_r2scan": {"valence": {"O 2p": 1.0}, "conduction": {"Ti 3d": 1.0}}, "gap_eV": {"r²SCAN": 2.156, "HSE06": 3.223, "dielectric-dependent hybrid": 3.214, "that hybrid with spin–orbit coupling": 3.203}, "structure_before_relaxing_A": {"symbols": ["O", "O", "O", "O", "O", "O", "O", "O", "O", "O", "O", "O", "Ti", "Ti", "Ti", "Ti", "Ba", "Ba", "Ba", "Ba"], "cell": [[5.521, 0.0, 0.0], [0.0, 5.521, 0.0], [0.0, 0.0, 8.098608]], "positions": [[1.242225, 1.518275, -0.202488], [4.002725, 1.242225, 0.202488], [1.518275, 4.278775, -0.202488], [4.278775, 4.002725, 0.202488], [0.276019, 0.0, 2.024652], [2.484481, 2.7605, 2.024652], [1.242225, 1.518275, 4.251792], [4.002725, 1.242225, 3.846816], [1.518275, 4.278775, 4.251792], [4.278775, 4.002725, 3.846816], [-0.276019, 0.0, 6.073956], [3.036519, 2.7605, 6.073956], [0.0, 0.0, 0.0], [2.7605, 2.7605, 0.0], [0.0, 0.0, 4.049304], [2.7605, 2.7605, 4.049304], [2.7605, 0.0, 2.024652], [0.0, 2.7605, 2.024652], [2.7605, 0.0, 6.073956], [0.0, 2.7605, 6.073956]]}, "structure_after_relaxing_A": {"symbols": ["O", "O", "O", "O", "O", "O", "O", "O", "O", "O", "O", "O", "Ti", "Ti", "Ti", "Ti", "Ba", "Ba", "Ba", "Ba"], "cell": [[5.521, 0.0, 0.0], [0.0, 5.521, 0.0], [0.0, 0.0, 8.127277]], "positions": [[1.380241, 1.380264, 8.127282], [4.140741, 1.380236, -5e-06], [1.380259, 4.140764, 8.127282], [4.140759, 4.140736, -5e-06], [5e-06, 1.3e-05, 2.031819], [2.760495, 2.760513, 2.031819], [1.380241, 1.380264, 4.063634], [4.140741, 1.380236, 4.063644], [1.380259, 4.140764, 4.063634], [4.140759, 4.140736, 4.063644], [5.520995, -1.3e-05, 6.095458], [2.760505, 2.760487, 6.095458], [0.0, 0.0, 0.0], [2.7605, 2.7605, 0.0], [0.0, 0.0, 4.063639], [2.7605, 2.7605, 4.063639], [2.76051, 2.2e-05, 2.031819], [-1e-05, 2.760522, 2.031819], [2.76049, -2.2e-05, 6.095458], [1e-05, 2.760478, 6.095458]]}}], "superlattice": {"thicknesses_A": {"BaTiO₃": 22.4, "K₀.₅Na₀.₅TaO₃": 25.9}, "atoms_held": [1, 3, 6, 8, 11, 14, 17, 20, 23, 26, 29, 31, 34, 36, 39, 42, 45, 48, 51, 53, 56, 59, 63, 66, 70, 73, 76, 79, 82, 85, 89, 92, 95, 98, 102, 105, 108, 111, 115, 118], "structure_before_relaxing_A": {"symbols": ["O", "O", "O", "O", "O", "O", "O", "O", "O", "O", "O", "O", "O", "O", "O", "O", "O", "O", "O", "O", "O", "O", "O", "O", "O", "O", "O", "O", "O", "O", "O", "O", "O", "Ti", "Ti", "Ti", "Ti", "Ti", "Ti", "Ti", "Ti", "Ti", "Ti", "Ti", "Ba", "Ba", "Ba", "Ba", "Ba", "Ba", "Ba", "Ba", "Ba", "Ba", "Ba", "O", "O", "O", "O", "O", "O", "O", "O", "O", "O", "O", "O", "O", "O", "O", "O", "O", "O", "O", "O", "O", "O", "O", "O", "O", "O", "O", "O", "O", "O", "O", "O", "O", "O", "O", "O", "O", "O", "O", "Ta", "Ta", "Ta", "Ta", "Ta", "Ta", "Ta", "Ta", "Ta", "Ta", "Ta", "Ta", "Ta", "K", "K", "K", "Na", "Na", "Na", "K", "K", "K", "K", "Na", "Na", "Na"], "cell": [[5.521, 0.0, 0.0], [0.0, 5.521, 0.0], [0.0, -0.000777, 48.285925]], "positions": [[1.380241, 1.380264, 5e-06], [1.380241, 1.380264, 8.127282], [1.380241, 1.380264, 16.254559], [4.140741, 1.380236, 8.127272], [4.140741, 1.380236, 16.254549], [1.380259, 4.140764, 5e-06], [1.380259, 4.140764, 8.127282], [1.380259, 4.140764, 16.254559], [4.140759, 4.140736, 8.127272], [4.140759, 4.140736, 16.254549], [5e-06, 1.3e-05, 2.031819], [5e-06, 1.3e-05, 10.159096], [5e-06, 1.3e-05, 18.286373], [2.760495, 2.760513, 2.031819], [2.760495, 2.760513, 10.159096], [2.760495, 2.760513, 18.286373], [1.380241, 1.380264, 4.063634], [1.380241, 1.380264, 12.190911], [1.380241, 1.380264, 20.318188], [4.140741, 1.380236, 4.063644], [4.140741, 1.380236, 12.190921], [4.140741, 1.380236, 20.318198], [1.380259, 4.140764, 4.063634], [1.380259, 4.140764, 12.190911], [1.380259, 4.140764, 20.318188], [4.140759, 4.140736, 4.063644], [4.140759, 4.140736, 12.190921], [4.140759, 4.140736, 20.318198], [5.520995, -1.3e-05, 6.095458], [5.520995, -1.3e-05, 14.222735], [2.760505, 2.760487, 6.095458], [2.760505, 2.760487, 14.222735], [2.760505, 2.760487, 22.350012], [0.0, 0.0, -0.0], [0.0, 0.0, 8.127277], [0.0, 0.0, 16.254554], [2.7605, 2.7605, 8.127277], [2.7605, 2.7605, 16.254554], [0.0, 0.0, 4.063639], [0.0, 0.0, 12.190916], [0.0, 0.0, 20.318193], [2.7605, 2.7605, 4.063639], [2.7605, 2.7605, 12.190916], [2.7605, 2.7605, 20.318193], [2.76051, 2.2e-05, 2.031819], [2.76051, 2.2e-05, 10.159096], [2.76051, 2.2e-05, 18.286373], [5.52099, 2.760522, 2.031819], [5.52099, 2.760522, 10.159096], [5.52099, 2.760522, 18.286373], [2.76049, -2.2e-05, 6.095458], [2.76049, -2.2e-05, 14.222735], [1e-05, 2.760478, 6.095458], [1e-05, 2.760478, 14.222735], [1e-05, 2.760478, 22.350012], [1.220943, 1.539495, 24.344889], [1.220943, 1.539256, 32.32517], [1.220943, 1.539017, 40.305451], [4.009326, 1.24876, 24.345197], [4.009326, 1.248521, 32.325478], [4.009326, 1.248282, 40.305759], [4.009326, 1.24882, 0.000115], [1.511674, 4.27212, 24.344967], [1.511674, 4.271881, 32.325248], [1.511674, 4.271642, 40.305529], [4.300057, 3.981385, 24.345275], [4.300057, 3.981146, 32.325556], [4.300057, 3.980907, 40.305837], [4.300057, 3.981445, 0.000193], [0.000129, -0.00012, 26.340152], [0.000129, -0.000359, 34.320433], [0.000129, -0.000598, 42.300714], [2.760202, 2.76038, 26.340152], [2.760202, 2.760141, 34.320433], [2.760202, 2.759902, 42.300714], [1.511674, 1.24864, 28.335337], [1.511674, 1.248401, 36.315618], [1.511674, 1.248162, 44.295899], [4.300057, 1.539376, 28.33503], [4.300057, 1.539137, 36.315311], [4.300057, 1.538898, 44.295592], [1.220943, 3.981265, 28.335415], [1.220943, 3.981026, 36.315696], [1.220943, 3.980787, 44.295977], [4.009326, 4.272001, 28.335108], [4.009326, 4.271762, 36.315389], [4.009326, 4.271523, 44.29567], [5.520871, 0.0, 22.350012], [5.520871, -0.000239, 30.330293], [5.520871, -0.000478, 38.310574], [5.520871, -0.000717, 46.290855], [2.760798, 2.760261, 30.330293], [2.760798, 2.760022, 38.310574], [2.760798, 2.759783, 46.290855], [0.0, -6e-05, 24.345082], [0.0, -0.000299, 32.325363], [0.0, -0.000538, 40.305644], [2.7605, 2.76044, 24.345082], [2.7605, 2.760201, 32.325363], [2.7605, 2.759962, 40.305644], [2.7605, 2.7605, 0.0], [0.0, -0.00018, 28.335222], [0.0, -0.000419, 36.315503], [0.0, -0.000658, 44.295784], [2.7605, 2.76032, 28.335222], [2.7605, 2.760081, 36.315503], [2.7605, 2.759842, 44.295784], [2.760488, -0.00012, 26.340152], [2.760488, -0.000359, 34.320433], [2.760488, -0.000598, 42.300714], [9e-05, 2.76038, 26.340152], [9e-05, 2.760141, 34.320433], [9e-05, 2.759902, 42.300714], [2.760512, 0.0, 22.350012], [2.760512, -0.000239, 30.330293], [2.760512, -0.000478, 38.310574], [2.760512, -0.000717, 46.290855], [5.52091, 2.760261, 30.330293], [5.52091, 2.760022, 38.310574], [5.52091, 2.759783, 46.290855]]}, "structure_after_relaxing_A": {"symbols": ["O", "O", "O", "O", "O", "O", "O", "O", "O", "O", "O", "O", "O", "O", "O", "O", "O", "O", "O", "O", "O", "O", "O", "O", "O", "O", "O", "O", "O", "O", "O", "O", "O", "Ti", "Ti", "Ti", "Ti", "Ti", "Ti", "Ti", "Ti", "Ti", "Ti", "Ti", "Ba", "Ba", "Ba", "Ba", "Ba", "Ba", "Ba", "Ba", "Ba", "Ba", "Ba", "O", "O", "O", "O", "O", "O", "O", "O", "O", "O", "O", "O", "O", "O", "O", "O", "O", "O", "O", "O", "O", "O", "O", "O", "O", "O", "O", "O", "O", "O", "O", "O", "O", "O", "O", "O", "O", "O", "O", "Ta", "Ta", "Ta", "Ta", "Ta", "Ta", "Ta", "Ta", "Ta", "Ta", "Ta", "Ta", "Ta", "K", "K", "K", "Na", "Na", "Na", "K", "K", "K", "K", "Na", "Na", "Na"], "cell": [[5.521, 0.0, 0.0], [0.0, 5.521, 0.0], [0.0, -0.000777, 48.285925]], "positions": [[1.359492, 1.368123, -0.000114], [1.380241, 1.380264, 8.127282], [1.380235, 1.379742, 16.246219], [4.140741, 1.380236, 8.127272], [4.140257, 1.379338, 16.2461], [1.362824, 4.145635, -0.001616], [1.380259, 4.140764, 8.127282], [1.380652, 4.141573, 16.246096], [4.140759, 4.140736, 8.127272], [4.140666, 4.141157, 16.246218], [-0.000134, -0.001283, 2.122065], [5e-06, 1.3e-05, 10.159096], [-5e-05, -5.3e-05, 18.281617], [2.761369, 2.757891, 1.969859], [2.760495, 2.760513, 10.159096], [2.760444, 2.760453, 18.278559], [1.389083, 1.386868, 4.073809], [1.380241, 1.380264, 12.190911], [1.375242, 1.385416, 20.290081], [4.132482, 1.387335, 4.073858], [4.140741, 1.380236, 12.190921], [4.151689, 1.391609, 20.289377], [1.389063, 4.131411, 4.072838], [1.380259, 4.140764, 12.190911], [1.369071, 4.129346, 20.289383], [4.132192, 4.131765, 4.073654], [4.140759, 4.140736, 12.190921], [4.145504, 4.135505, 20.290097], [5.52107, -2.3e-05, 6.150922], [5.520995, -1.3e-05, 14.222735], [2.760392, 2.7606, 6.085816], [2.760505, 2.760487, 14.222735], [2.760396, 2.760438, 22.370875], [-0.000434, 0.012669, -0.176102], [0.0, 0.0, 8.127277], [1.3e-05, -1.3e-05, 16.233698], [2.7605, 2.7605, 8.127277], [2.760515, 2.760487, 16.237588], [-6.4e-05, 0.001191, 4.002076], [0.0, 0.0, 12.190916], [2.1e-05, -7.6e-05, 20.271291], [2.760561, 2.761665, 4.143121], [2.7605, 2.7605, 12.190916], [2.760509, 2.76042, 20.275167], [2.760503, 0.001564, 2.050987], [2.76051, 2.2e-05, 10.159096], [2.76047, -4.5e-05, 18.293511], [5.521086, 2.7621, 2.047792], [5.52099, 2.760522, 10.159096], [5.520966, 2.760456, 18.268381], [2.760559, -0.000196, 6.10611], [2.76049, -2.2e-05, 14.222735], [4.3e-05, 2.760217, 6.105683], [1e-05, 2.760478, 14.222735], [-9.9e-05, 2.760454, 22.2301], [1.240665, 1.51976, 24.404809], [1.220943, 1.539256, 32.32517], [1.221418, 1.538166, 40.300961], [4.032167, 1.271873, 24.34234], [4.009326, 1.248521, 32.325478], [4.011251, 1.249566, 40.299599], [4.156297, 1.361976, -0.002198], [1.488652, 4.249047, 24.342334], [1.511674, 4.271881, 32.325248], [1.509956, 4.270927, 40.299476], [4.28007, 4.001203, 24.404823], [4.300057, 3.981146, 32.325556], [4.300153, 3.982067, 40.299482], [4.166877, 4.138143, -0.003033], [-3.5e-05, -0.000116, 26.357707], [0.000129, -0.000359, 34.320433], [-0.000922, -0.0007, 42.287046], [2.760382, 2.760372, 26.357601], [2.760202, 2.760141, 34.320433], [2.761652, 2.761564, 42.285836], [1.513301, 1.247038, 28.347332], [1.511674, 1.248401, 36.315618], [1.517218, 1.24227, 44.277225], [4.302936, 1.542438, 28.349166], [4.300057, 1.539137, 36.315311], [4.305459, 1.544381, 44.275406], [1.217914, 3.978298, 28.349272], [1.220943, 3.981026, 36.315696], [1.214328, 3.97642, 44.275312], [4.007401, 4.273827, 28.347117], [4.009326, 4.271762, 36.315389], [4.004128, 4.278589, 44.281343], [5.520914, -5e-05, 22.371927], [5.520821, -0.000269, 30.339884], [5.520871, -0.000478, 38.310574], [5.5222, -0.001893, 46.264735], [2.760676, 2.760316, 30.339831], [2.760798, 2.760022, 38.310574], [2.759069, 2.757617, 46.258694], [-0.000103, -5.7e-05, 24.347313], [0.0, -0.000299, 32.325363], [3.5e-05, -0.000211, 40.288112], [2.760378, 2.760437, 24.348592], [2.7605, 2.760201, 32.325363], [2.760763, 2.760348, 40.295595], [2.760059, 2.769193, -0.046478], [-8.2e-05, -0.000208, 28.33925], [0.0, -0.000419, 36.315503], [2.5e-05, 0.004165, 44.259283], [2.760453, 2.760318, 28.339887], [2.7605, 2.760081, 36.315503], [2.759644, 2.763868, 44.273708], [2.760423, -8.5e-05, 26.345005], [2.760488, -0.000359, 34.320433], [2.760831, 0.000506, 42.284991], [-0.00014, 2.760412, 26.400837], [9e-05, 2.760141, 34.320433], [9e-05, 2.762312, 42.284736], [2.760432, -6e-05, 22.225562], [2.760428, -0.000206, 30.334817], [2.760512, -0.000478, 38.310574], [2.760529, 0.003837, 46.305459], [5.520823, 2.760128, 30.332809], [5.52091, 2.760022, 38.310574], [5.518558, 2.781476, 46.29253]]}}, "run_times": ["r²SCAN relaxation of a strained layer in the DFT code, 4 runs (20 atoms): 36 to 110 s each on 16 vCPUs (Intel Xeon).", "r²SCAN bands and permittivity of a strained layer in the DFT code, 2 runs (20 atoms): 83 to 268 s each on 16 vCPUs (Intel Xeon).", "r²SCAN, HSE06, dielectric-dependent hybrid and spin–orbit levels of a strained layer in the DFT code, 2 runs (20 atoms): 129 to 137 s each on 16 vCPUs (Intel Xeon).", "r²SCAN relaxation of the superlattice (120 atoms): 560 s on 16 vCPUs (Intel Xeon)."]}